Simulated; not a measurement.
{"material": "TiN(001) on HfSiO₄(101) (zircon structure)", "family": "metal films on oxides and halides", "design": {"metal": "TiN(001)", "substrate": "HfSiO4(101)"}, "interface": "TiN(001) on HfSiO₄(101) (zircon structure)", "metal_structure": "rock salt", "model": "A clean film on a clean face, at 0 K. It is strained to a common cell with at least six of its atoms to a layer, and never to a smaller one or a multiple of that, even where the two lattices match, so it usually meets the face at many different sites. The work of adhesion is the work to part them, or twice the metal's surface energy if that is less. The contact angle follows from it by the Young–Dupré equation.", "method": "r²SCAN+rVV10 with PAW at 450 eV, in the DFT code. The learned potential PET-MAD searched for the face's reconstruction and the film's placing, and DFT relaxed the lowest that it found, with the ceramic's lower half held and the film's outer layers rigid. There is no dipole correction. Each material's crystal and surface energy, and an insulator's band edges, were calculated once beforehand, and aren't among this design's timed runs.", "check_against_measurements": {"summary": "The work of adhesion was compared with published wetting, mostly read at second hand (Harding 1970, Ogino 1973, Li 1992, Gladkikh 2015, and others). Nearly all is of liquid drops, whose works were divided by 0.78, the median ratio of the liquids' measured tensions to the calculated surface energies. On 46 pairs, changes were 0.73 J/m² off, against 0.84 for predicting none, but changes of substrate alone were no better than predicting none, and Fe, Co and Ni on silica came out about 1 J/m² too low. So the least change is supported only for a change of metal. A single contact angle, fitted to all pairs, does better, at 0.60. Pairs that reacted in the laboratory were left out, though some are allowed here, such as Ti on MgO. The angle was not scored, and the height and the barrier are unchecked. Three pairs that were found later, on Y₂O₃ and BaTiO₃, were missed by 0.4 to 0.6 J/m², and leave those figures nearly as they are. Only 16 of the listed crystals were compared, so the rest are unchecked, as are films of Sb, Bi and compounds.", "properties": {"work of adhesion": {"bar": "missed, with an error in a change of 0.73 J/m² where at most 0.45 was allowed, and 73% of signs right where 80% were needed", "least_change_taken_as_resolved": "0.8 J/m²"}}, "failed": {"a work of adhesion's change between two substrates": "an error in a change of 0.68 J/m², against a bar of 0.45 and 0.60 for predicting no change"}}, "known_limit": "The work to part is the strained film's, while the metal's surface energy is the unstrained one. The contact angle, the cap on the work of adhesion and any interface energy therefore mix the two, and may be biased where the strain changes the film's area by over 5%, as it does in this cell. The size of that bias wasn't calculated.", "warnings": ["The film is perfectly ordered, and none of its elements is let gather at a face. Its contact angle is only formal."], "work_of_adhesion_J_per_m2": 1.26, "work_to_part_J_per_m2": 1.26, "work_to_part_before_sides_relax_J_per_m2": 2.12, "work_to_part_by_PET_MAD_J_per_m2": 0.87, "given_back_as_sides_relax_J_per_m2": {"film": 0.46, "ceramic": 0.39}, "contact_angle_degrees": 107, "metal_surface_energy_J_per_m2": 1.78, "ceramic_surface_energy_mean_of_both_faces_J_per_m2": 2.01, "first_layer_above_highest_ceramic_atom_angstrom": 2.09, "first_layer_to_nearest_ceramic_atom": {"N–Hf": {"least_angstrom": 2.22, "mean_angstrom": 3.06, "film_atoms": 12, "film_atoms_near_the_least": 4, "near_means_within_angstrom": 0.35}, "N–O": {"least_angstrom": 2.65, "mean_angstrom": 2.77, "film_atoms": 12, "film_atoms_near_the_least": 12, "near_means_within_angstrom": 0.35}, "N–Si": {"least_angstrom": 3.09, "mean_angstrom": 3.76, "film_atoms": 12, "film_atoms_near_the_least": 2, "near_means_within_angstrom": 0.35}, "Ti–Hf": {"least_angstrom": 2.91, "mean_angstrom": 3.13, "film_atoms": 12, "film_atoms_near_the_least": 8, "near_means_within_angstrom": 0.35}, "Ti–O": {"least_angstrom": 2.19, "mean_angstrom": 2.59, "film_atoms": 12, "film_atoms_near_the_least": 6, "near_means_within_angstrom": 0.35}, "Ti–Si": {"least_angstrom": 3.15, "mean_angstrom": 3.66, "film_atoms": 12, "film_atoms_near_the_least": 6, "near_means_within_angstrom": 0.35}}, "in_the_top_angstrom_of_a_cell_of_the_bare_face": "4 O, 1 Hf and 1 Si", "area_angstrom2": 116.5, "film_principal_strains": [0.0498, 0.0361], "angle_as_laid_between_film_shortest_in_plane_bond_and_face_shortest_repeat_degrees": 36.5, "k_mesh": [3, 2, 1], "electron_barrier_with_HSE06_edges_eV": 3.03, "ceramic_HSE06_gap_on_its_mesh_eV": 7.3, "barrier_range_over_the_middle_atoms_eV": 1.08, "barrier_definition": "The bulk's HSE06 conduction edge, lined up on the electrostatic potential at the slab's middle atoms, less the slab's r²SCAN+rVV10 Fermi level. The range is the span of those atoms' line-ups. That span is between single sites of a thin, relaxed slab, and isn't the mean's error. In 173 test designs the innermost atoms alone moved the mean by at most about 0.25 eV.", "bulk_HSE06_and_r2SCAN_edges_seconds_on_16_CPUs": 36, "structure_relaxed_by_PET_MAD": {"cell_angstrom": [[-7.13, 5.278, 0.0], [-7.814, -10.556, 0.0], [0.0, 0.0, 26.939]], "elements": ["Hf", "Hf", "Hf", "Hf", "O", "O", "O", "O", "O", "O", "O", "O", "O", "O", "O", "O", "O", "O", "O", "O", "Si", "Si", "Si", "Si", "Si", "Si", "Si", "Si", "O", "O", "O", "O", "O", "O", "O", "O", "O", "O", "O", "O", "O", "O", "O", "O", "Hf", "Hf", "Hf", "Hf", "Hf", "Hf", "Hf", "Hf", "O", "O", "O", "O", "O", "O", "O", "O", "O", "O", "O", "O", "O", "O", "O", "O", "Si", "Si", "Si", "Si", "Si", "Si", "Si", "Si", "O", "O", "O", "O", "O", "O", "O", "O", "O", "O", "O", "O", "O", "O", "O", "O", "Hf", "Hf", "Hf", "Hf", "Ti", "Ti", "Ti", "Ti", "Ti", "Ti", "Ti", "Ti", "Ti", "Ti", "Ti", "Ti", "N", "N", "N", "N", "N", "N", "N", "N", "N", "N", "N", "N", "Ti", "Ti", "Ti", "Ti", "Ti", "Ti", "Ti", "Ti", "Ti", "Ti", "Ti", "Ti", "N", "N", "N", "N", "N", "N", "N", "N", "N", "N", "N", "N", "Ti", "Ti", "Ti", "Ti", "Ti", "Ti", "Ti", "Ti", "Ti", "Ti", "Ti", "Ti", "N", "N", "N", "N", "N", "N", "N", "N", "N", "N", "N", "N", "Ti", "Ti", "Ti", "Ti", "Ti", "Ti", "Ti", "Ti", "Ti", "Ti", "Ti", "Ti", "N", "N", "N", "N", "N", "N", "N", "N", "N", "N", "N", "N"], "positions_angstrom": [[-8.638, -3.817, 5.626], [-3.12, -3.817, 5.626], [-4.731, 1.461, 5.626], [-7.027, -9.095, 5.626], [-7.653, -2.081, 5.501], [-2.135, -2.081, 5.501], [-11.56, -7.359, 5.501], [-6.042, -7.359, 5.501], [-6.104, 0.012, 5.5], [-0.586, 0.012, 5.5], [-10.011, -5.266, 5.5], [-4.492, -5.266, 5.5], [-4.743, -2.616, 5.895], [-6.354, 2.662, 5.895], [-8.65, -7.894, 5.895], [-10.261, -2.616, 5.895], [-7.083, -4.969, 6.289], [-8.694, 0.309, 6.289], [-3.176, 0.309, 6.289], [-12.601, -4.969, 6.289], [-7.352, -0.684, 6.246], [-1.834, -0.684, 6.246], [-11.259, -5.962, 6.246], [-5.741, -5.962, 6.246], [-10.205, -2.658, 7.476], [-4.687, -2.658, 7.476], [-6.298, 2.62, 7.476], [-8.594, -7.935, 7.476], [-8.87, -3.647, 7.64], [-3.351, -3.647, 7.64], [-4.963, 1.631, 7.64], [-7.258, -8.925, 7.64], [-7.235, -0.771, 7.919], [-1.716, -0.771, 7.919], [-11.142, -6.049, 7.919], [-5.623, -6.049, 7.919], [-5.956, -3.239, 8.279], [-7.567, 2.039, 8.279], [-9.863, -8.517, 8.279], [-11.474, -3.239, 8.279], [-10.02, -1.275, 8.279], [-4.501, -1.275, 8.279], [-6.113, 4.003, 8.279], [-8.408, -6.553, 8.279], [-7.362, -4.763, 8.593], [-8.973, 0.515, 8.593], [-3.455, 0.515, 8.593], [-12.88, -4.763, 8.593], [-6.238, -1.512, 9.618], [-7.846, 3.769, 9.618], [-10.183, -6.719, 9.63], [-11.832, -1.492, 9.63], [-9.14, -4.912, 9.996], [-10.704, 0.289, 9.978], [-5.114, 0.248, 10.056], [-14.648, -5.028, 10.076], [-7.624, -2.995, 10.079], [-9.202, 2.18, 10.056], [-3.742, 2.236, 9.979], [-13.255, -3.019, 9.994], [-7.64, -0.343, 10.696], [-2.244, -0.515, 10.701], [-11.978, -5.514, 10.307], [-6.381, -5.408, 10.305], [-4.765, -2.613, 10.775], [-6.363, 2.681, 10.776], [-8.773, -7.934, 10.616], [-10.258, -2.486, 10.616], [-8.981, -3.513, 10.815], [-3.422, -3.609, 10.809], [-5.017, 1.688, 10.809], [-7.417, -8.856, 10.813], [-7.71, -0.42, 12.354], [-2.193, -0.426, 12.358], [-11.751, -5.434, 11.934], [-6.392, -5.648, 11.931], [-6.592, -1.535, 12.901], [-7.933, 4.104, 12.907], [-10.439, -6.411, 11.859], [-12.205, -1.341, 11.856], [-8.989, -3.532, 12.417], [-3.291, -3.806, 12.39], [-4.789, 1.619, 12.391], [-7.397, -8.842, 12.415], [-9.202, -0.827, 12.807], [-3.438, -1.209, 13.126], [-12.74, -6.179, 12.993], [-7.775, -6.155, 12.519], [-5.968, -4.488, 12.992], [-7.318, 0.997, 13.124], [-2.228, 1.121, 12.81], [-11.669, -3.963, 12.522], [-4.904, -2.713, 12.942], [-6.31, 2.839, 12.943], [-9.094, -7.656, 12.682], [-10.622, -2.259, 12.682], [-11.548, -9.168, 15.157], [-15.423, -6.383, 15.267], [-14.838, -9.542, 15.226], [-14.376, -12.424, 15.269], [-18.314, -6.777, 15.226], [-17.704, -10.037, 15.153], [-17.261, -13.11, 15.387], [-16.86, -16.09, 15.271], [-21.077, -10.279, 15.09], [-20.454, -13.497, 15.269], [-12.297, -5.882, 15.092], [-15.613, -3.427, 15.386], [-17.018, -5.098, 15.272], [-13.613, -7.733, 15.056], [-12.999, -10.751, 15.212], [-19.686, -8.478, 15.055], [-16.619, -8.189, 15.212], [-16.068, -11.274, 15.27], [-15.594, -14.332, 15.208], [-22.196, -12.16, 15.179], [-19.042, -11.872, 14.965], [-18.642, -14.816, 15.181], [-10.187, -7.356, 14.968], [-13.954, -4.661, 15.208], [-10.418, -7.287, 17.183], [-13.87, -4.736, 17.281], [-13.452, -7.733, 17.18], [-12.971, -10.773, 17.254], [-17.077, -5.125, 17.303], [-16.594, -8.214, 17.253], [-16.067, -11.214, 17.302], [-15.501, -14.396, 17.282], [-19.64, -8.638, 17.178], [-19.18, -11.672, 17.18], [-18.712, -14.863, 17.245], [-22.17, -12.084, 17.244], [-11.671, -9.045, 17.183], [-15.262, -6.439, 17.26], [-14.772, -9.482, 17.253], [-14.277, -12.563, 17.26], [-18.353, -6.864, 17.253], [-17.865, -9.958, 17.181], [-17.358, -13.045, 17.288], [-16.875, -16.117, 17.232], [-20.901, -10.372, 17.173], [-20.435, -13.471, 17.231], [-12.162, -6.02, 17.176], [-15.7, -3.352, 17.287], [-11.674, -9.068, 19.327], [-15.239, -6.429, 19.327], [-14.759, -9.508, 19.327], [-14.279, -12.586, 19.327], [-18.324, -6.869, 19.327], [-17.844, -9.948, 19.327], [-17.364, -13.026, 19.327], [-16.884, -16.105, 19.327], [-20.929, -10.387, 19.327], [-20.448, -13.466, 19.327], [-12.154, -5.989, 19.327], [-15.72, -3.35, 19.327], [-17.022, -5.11, 19.327], [-13.457, -7.748, 19.327], [-12.977, -10.827, 19.327], [-19.626, -8.628, 19.327], [-16.542, -8.188, 19.327], [-16.061, -11.267, 19.327], [-15.581, -14.346, 19.327], [-22.231, -12.147, 19.327], [-19.146, -11.707, 19.327], [-18.666, -14.786, 19.327], [-10.372, -7.309, 19.327], [-13.937, -4.67, 19.327], [-10.372, -7.309, 21.439], [-13.937, -4.67, 21.439], [-13.457, -7.748, 21.439], [-12.977, -10.827, 21.439], [-17.022, -5.11, 21.439], [-16.542, -8.188, 21.439], [-16.061, -11.267, 21.439], [-15.581, -14.346, 21.439], [-19.626, -8.628, 21.439], [-19.146, -11.707, 21.439], [-18.666, -14.786, 21.439], [-22.231, -12.147, 21.439], [-11.674, -9.068, 21.439], [-15.239, -6.429, 21.439], [-14.759, -9.508, 21.439], [-14.279, -12.586, 21.439], [-18.324, -6.869, 21.439], [-17.844, -9.948, 21.439], [-17.364, -13.026, 21.439], [-16.884, -16.105, 21.439], [-20.929, -10.387, 21.439], [-20.448, -13.466, 21.439], [-12.154, -5.989, 21.439], [-15.72, -3.35, 21.439]]}, "structure_relaxed_by_DFT": {"cell_angstrom": [[-7.13, 5.278, 0.0], [-7.814, -10.556, 0.0], [0.0, 0.0, 26.939]], "elements": ["Hf", "Hf", "Hf", "Hf", "O", "O", "O", "O", "O", "O", "O", "O", "O", "O", "O", "O", "O", "O", "O", "O", "Si", "Si", "Si", "Si", "Si", "Si", "Si", "Si", "O", "O", "O", "O", "O", "O", "O", "O", "O", "O", "O", "O", "O", "O", "O", "O", "Hf", "Hf", "Hf", "Hf", "Hf", "Hf", "Hf", "Hf", "O", "O", "O", "O", "O", "O", "O", "O", "O", "O", "O", "O", "O", "O", "O", "O", "Si", "Si", "Si", "Si", "Si", "Si", "Si", "Si", "O", "O", "O", "O", "O", "O", "O", "O", "O", "O", "O", "O", "O", "O", "O", "O", "Hf", "Hf", "Hf", "Hf", "Ti", "Ti", "Ti", "Ti", "Ti", "Ti", "Ti", "Ti", "Ti", "Ti", "Ti", "Ti", "N", "N", "N", "N", "N", "N", "N", "N", "N", "N", "N", "N", "Ti", "Ti", "Ti", "Ti", "Ti", "Ti", "Ti", "Ti", "Ti", "Ti", "Ti", "Ti", "N", "N", "N", "N", "N", "N", "N", "N", "N", "N", "N", "N", "Ti", "Ti", "Ti", "Ti", "Ti", "Ti", "Ti", "Ti", "Ti", "Ti", "Ti", "Ti", "N", "N", "N", "N", "N", "N", "N", "N", "N", "N", "N", "N", "Ti", "Ti", "Ti", "Ti", "Ti", "Ti", "Ti", "Ti", "Ti", "Ti", "Ti", "Ti", "N", "N", "N", "N", "N", "N", "N", "N", "N", "N", "N", "N"], "positions_angstrom": [[-8.638, -3.817, 5.626], [-3.12, -3.817, 5.626], [-4.731, 1.461, 5.626], [-7.027, -9.095, 5.626], [-7.653, -2.081, 5.501], [-2.135, -2.081, 5.501], [-11.56, -7.359, 5.501], [-6.042, -7.359, 5.501], [-6.104, 0.012, 5.5], [-0.586, 0.012, 5.5], [-10.011, -5.266, 5.5], [-4.492, -5.266, 5.5], [-4.743, -2.616, 5.895], [-6.354, 2.662, 5.895], [-8.65, -7.894, 5.895], [-10.261, -2.616, 5.895], [-7.083, -4.969, 6.289], [-8.694, 0.309, 6.289], [-3.176, 0.309, 6.289], [-12.601, -4.969, 6.289], [-7.352, -0.684, 6.246], [-1.834, -0.684, 6.246], [-11.259, -5.962, 6.246], [-5.741, -5.962, 6.246], [-10.205, -2.658, 7.476], [-4.687, -2.658, 7.476], [-6.298, 2.62, 7.476], [-8.594, -7.935, 7.476], [-8.87, -3.647, 7.64], [-3.351, -3.647, 7.64], [-4.963, 1.631, 7.64], [-7.258, -8.925, 7.64], [-7.235, -0.771, 7.919], [-1.716, -0.771, 7.919], [-11.142, -6.049, 7.919], [-5.623, -6.049, 7.919], [-5.956, -3.239, 8.279], [-7.567, 2.039, 8.279], [-9.863, -8.517, 8.279], [-11.474, -3.239, 8.279], [-10.02, -1.275, 8.279], [-4.501, -1.275, 8.279], [-6.113, 4.003, 8.279], [-8.408, -6.553, 8.279], [-7.362, -4.763, 8.593], [-8.973, 0.515, 8.593], [-3.455, 0.515, 8.593], [-12.88, -4.763, 8.593], [-6.248, -1.504, 9.678], [-7.858, 3.777, 9.678], [-10.173, -6.707, 9.64], [-11.841, -1.506, 9.64], [-9.144, -4.9, 10.014], [-10.737, 0.27, 9.948], [-5.154, 0.272, 10.028], [-14.662, -4.995, 10.048], [-7.659, -2.989, 10.049], [-9.237, 2.212, 10.027], [-3.735, 2.274, 9.948], [-13.268, -3.017, 10.013], [-7.859, -0.188, 10.405], [-2.456, -0.344, 10.403], [-11.953, -5.424, 10.293], [-6.459, -5.456, 10.293], [-4.737, -2.644, 10.672], [-6.326, 2.664, 10.672], [-8.77, -7.897, 10.599], [-10.293, -2.499, 10.6], [-8.999, -3.491, 10.83], [-3.428, -3.635, 10.765], [-4.996, 1.702, 10.765], [-7.443, -8.846, 10.829], [-7.741, -0.338, 12.061], [-2.278, -0.413, 12.06], [-11.77, -5.366, 11.926], [-6.46, -5.646, 11.926], [-6.517, -1.442, 12.126], [-7.994, 4.018, 12.123], [-10.455, -6.352, 11.857], [-12.264, -1.339, 11.856], [-9.0, -3.442, 12.446], [-3.334, -3.821, 12.346], [-4.79, 1.668, 12.347], [-7.489, -8.857, 12.445], [-9.168, -0.737, 12.704], [-3.387, -1.246, 12.931], [-12.819, -6.179, 12.841], [-7.829, -6.128, 12.612], [-5.987, -4.406, 12.84], [-7.267, 0.967, 12.932], [-2.311, 1.069, 12.703], [-11.708, -3.915, 12.612], [-4.919, -2.64, 12.808], [-6.381, 2.839, 12.809], [-9.189, -7.662, 12.702], [-10.64, -2.165, 12.703], [-11.222, -9.329, 14.878], [-15.146, -6.457, 15.251], [-14.519, -9.749, 15.04], [-14.215, -12.654, 15.25], [-18.016, -7.013, 15.039], [-17.45, -10.294, 14.877], [-16.993, -13.293, 15.177], [-16.634, -16.182, 15.051], [-20.83, -10.309, 14.963], [-20.297, -13.668, 15.052], [-12.189, -6.094, 14.964], [-15.349, -3.616, 15.176], [-16.769, -5.267, 15.089], [-13.468, -7.847, 14.897], [-12.883, -10.917, 15.02], [-19.526, -8.575, 14.897], [-16.418, -8.239, 15.019], [-15.827, -11.451, 15.089], [-15.355, -14.471, 15.078], [-21.895, -12.392, 15.05], [-18.82, -12.02, 14.779], [-18.326, -15.022, 15.05], [-9.972, -7.517, 14.78], [-13.744, -4.837, 15.078], [-10.181, -7.449, 16.962], [-13.621, -4.821, 17.135], [-13.212, -7.94, 17.011], [-12.726, -10.907, 17.091], [-16.916, -5.238, 17.136], [-16.383, -8.393, 17.091], [-15.899, -11.319, 17.136], [-15.335, -14.593, 17.135], [-19.363, -8.793, 17.011], [-18.946, -11.836, 16.961], [-18.47, -15.006, 17.085], [-21.955, -12.257, 17.085], [-11.451, -9.188, 16.965], [-15.039, -6.581, 17.128], [-14.551, -9.645, 17.059], [-14.066, -12.721, 17.128], [-18.123, -7.016, 17.058], [-17.654, -10.114, 16.964], [-17.146, -13.192, 17.095], [-16.658, -16.287, 17.042], [-20.681, -10.521, 17.012], [-20.201, -13.616, 17.042], [-11.945, -6.174, 17.012], [-15.489, -3.498, 17.095], [-11.458, -9.219, 19.147], [-15.023, -6.58, 19.147], [-14.543, -9.658, 19.147], [-14.062, -12.737, 19.147], [-18.108, -7.02, 19.147], [-17.627, -10.098, 19.147], [-17.147, -13.177, 19.147], [-16.667, -16.256, 19.147], [-20.712, -10.538, 19.147], [-20.232, -13.617, 19.147], [-11.938, -6.14, 19.147], [-15.503, -3.501, 19.147], [-16.805, -5.26, 19.147], [-13.24, -7.899, 19.147], [-12.76, -10.978, 19.147], [-19.41, -8.779, 19.147], [-16.325, -8.339, 19.147], [-15.845, -11.418, 19.147], [-15.365, -14.496, 19.147], [-22.014, -12.297, 19.147], [-18.93, -11.858, 19.147], [-18.45, -14.936, 19.147], [-10.156, -7.459, 19.147], [-13.72, -4.82, 19.147], [-10.156, -7.459, 21.26], [-13.72, -4.82, 21.26], [-13.24, -7.899, 21.26], [-12.76, -10.978, 21.26], [-16.805, -5.26, 21.26], [-16.325, -8.339, 21.26], [-15.845, -11.418, 21.26], [-15.365, -14.496, 21.26], [-19.41, -8.779, 21.26], [-18.93, -11.858, 21.26], [-18.45, -14.936, 21.26], [-22.014, -12.297, 21.26], [-11.458, -9.219, 21.26], [-15.023, -6.58, 21.26], [-14.543, -9.658, 21.26], [-14.062, -12.737, 21.26], [-18.108, -7.02, 21.26], [-17.627, -10.098, 21.26], [-17.147, -13.177, 21.26], [-16.667, -16.256, 21.26], [-20.712, -10.538, 21.26], [-20.232, -13.617, 21.26], [-11.938, -6.14, 21.26], [-15.503, -3.501, 21.26]]}, "run_times": ["search of a film's placings with PET-MAD (192 atoms): 229 s on 16 vCPUs (AMD EPYC).", "r²SCAN+rVV10 relaxation of a slab, 5 runs (96 to 192 atoms): 110 to 1,494 s each on 16 vCPUs (AMD EPYC, Intel Xeon).", "r²SCAN+rVV10 levels of a slab (192 atoms): 102 s on 16 vCPUs (AMD EPYC)."]}